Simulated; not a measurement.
{"material": "amorphous SiO₂/largely crystalline HfO₂ with an oxide layer of 50% Ta and 50% Y", "family": "dipole layers between amorphous silica and largely crystalline hafnia", "design": {"dopant": "Y", "codopant": "Ta", "share": 50}, "added_cations_1e14_per_cm2": {"Ta": 3.63, "Y": 3.63}, "method": "Learned potentials made this structure. NEP89 quenched the two films, and PET-MAD relaxed them, and then, with every mass set to 25 u, melted the middle of the stack at 5000 K, held it at 3200 K for 4.5 ps, cooled it to 1400 K in 9 ps and then to 100 K, and relaxed it. r²SCAN at 500 eV (PAW, Γ point, dipole correction) then relaxed it for up to 12 steps, towards 0.12 eV/Å. Atoms tagged 0 stayed where the potentials put them, and those tagged 2 moved as one body. The undoped stacks' and crystalline oxides' values were calculated beforehand in the DFT code, with the same PAW files. A threshold shift is the vacuum step of a blank, which is the same stack with a layer of HfO₂, less this stack's.", "check_against_measurements": "This method missed its check: for six elements, differences between mean shifts were 0.32 V off, where 0.25 was allowed and predicting no change gives 0.44. That supports a large change's direction, and not its size. The other quantities are unchecked. Measured with Y alone, in other stacks: −0.14 V for 0.1 nm of its oxide, and −0.22 V for 0.7 nm (Zheng et al., IEEE Transactions on Electron Devices, 2022).", "limits": "There is no silicon channel, gate metal or fixed charge, and the layer was put at the interface by hand. The potentials have no explicit long-range electrostatics. PET-MAD's energies favour large dipoles more than r²SCAN's do, so it probably exaggerates differences between layers. The slab's free faces can set its gap. The melt's height is fixed by an assumed volume for each oxide, which the added thickness mostly repeats.", "note": "This is one small glass. Its step scatters from glass to glass by 0.6 to 1.2 V, depending on the layer, so only the mean of many is a prediction. A state's shares are as the DFT code divides it among the atoms, and another division would give other shares.", "zero_of_the_shifts": "The blank only adds HfO₂ to HfO₂, which should shift nothing, yet its vacuum step lies 0.26 ± 0.05 V from that of the stack with no layer, for an unknown cause. So the zero of these shifts is unsure by about that much, and those from the blank were mostly more negative than the measured ones. This layer's mean shift is negative from the blank and positive from the stack with no layer, so the calculation doesn't show which way it moves a threshold.", "threshold_shift_of_all_cells_V": {"mean": -0.255, "standard_error": 0.076, "cells": 125, "mean_from_the_stack_with_no_layer": 0.014}, "r2SCAN": {"vacuum_step_hafnia_less_silica_eV": -1.826, "slab_gap_eV": 3.931, "highest_filled_state_shares": {"O": 0.95, "Si": 0.03, "Hf": 0.0, "Y": 0.02, "Ta": 0.0}, "lowest_empty_state_shares": {"O": 0.35, "Si": 0.0, "Hf": 0.12, "Y": 0.01, "Ta": 0.51}, "threshold_shift_V": -0.004, "largest_force_left_eV_per_angstrom": 0.53, "dopants": {"Ta": {"effective_coordination_number": 4.87, "oxygen_bond_angstrom": 1.94, "share_of_its_oxygens_on_Si": 0.17, "share_of_its_oxygens_on_Hf": 0.5}, "Y": {"effective_coordination_number": 5.02, "oxygen_bond_angstrom": 2.251, "share_of_its_oxygens_on_Si": 0.29, "share_of_its_oxygens_on_Hf": 0.53}}, "Si_O_Si_bridges": 44, "oxygens_on_one_Si": 8, "O_O_bonds": 0}, "structure_from_the_learned_potentials": {"cell_angstrom": [10.5, 10.5, 29.0], "elements": "O O Si O O Si O O O O Si Si O Si O O Si Si Si O Si O O O Si Si O O O O Si Si O O O O Si O O O O O Si O Si Si O Si O O O O Si O O O O O O O O Si O Si Si Si O O Si O O O O O Hf O O O O O O Hf Hf Hf Hf O Hf Hf O O O O O O O Hf O Hf O O O O O O Hf O Hf Hf O O Hf O Hf O O O O O Hf Hf Hf O O Hf O O O Hf O O O Hf Hf O O Hf O O O O Hf Hf O O O Y O O Ta Y O O O O O O O Y Ta Ta Y O O O O Ta O O", "tags": "100111001101111001110010100101000110100000010100001100010110011111110101211221212111122111112222212112211222112221221111111122221112212212112222111111111111111111111111", "positions_angstrom": [[10.084, 5.308, 11.016], [4.109, 6.675, 7.247], [1.584, 4.051, 7.771], [9.044, 9.208, 12.023], [7.378, 5.56, 11.065], [0.865, 4.272, 10.829], [2.352, 7.379, 5.494], [8.678, 5.124, 7.388], [4.463, 1.726, 9.999], [8.683, 3.28, 9.44], [1.629, 8.667, 6.215], [8.704, 5.067, 11.89], [8.937, 5.605, 13.445], [1.813, 8.868, 9.428], [8.896, 0.378, 18.072], [1.655, 8.47, 7.841], [7.398, 9.168, 8.304], [4.37, 8.292, 10.655], [8.003, 10.138, 11.246], [9.425, 2.485, 16.71], [3.836, 0.393, 6.072], [2.869, 3.189, 7.303], [5.263, 6.949, 10.646], [0.127, 3.354, 7.606], [2.604, 3.506, 13.171], [7.943, 5.652, 6.024], [7.91, 9.407, 5.204], [0.514, 8.682, 10.383], [6.96, 10.434, 7.384], [4.334, 8.805, 12.191], [5.672, 6.67, 7.667], [6.789, 10.482, 5.763], [5.194, 10.15, 5.522], [2.368, 10.41, 9.539], [6.323, 8.306, 13.834], [5.534, 3.272, 6.429], [0.144, 8.927, 11.972], [0.074, 8.82, 5.727], [6.182, 8.06, 8.363], [6.534, 6.389, 6.336], [7.602, 4.289, 5.151], [2.514, 9.981, 5.82], [3.943, 3.288, 6.073], [6.623, 10.157, 12.05], [9.007, 8.393, 5.93], [5.51, 9.525, 13.05], [3.984, 0.674, 7.678], [2.973, 6.073, 6.242], [8.116, 2.613, 7.054], [3.692, 1.853, 5.319], [0.269, 2.742, 10.89], [1.645, 4.409, 9.405], [9.042, 3.619, 7.902], [3.614, 4.779, 5.419], [7.008, 1.477, 5.118], [4.807, 9.624, 9.789], [8.846, 6.849, 5.377], [1.773, 4.492, 12.172], [8.56, 3.463, 12.066], [8.65, 8.45, 7.528], [5.913, 5.393, 8.635], [3.914, 0.39, 9.27], [8.669, 1.084, 11.022], [9.149, 2.577, 10.842], [4.776, 2.712, 11.263], [5.913, 5.502, 10.298], [7.787, 9.554, 9.771], [2.923, 7.87, 10.075], [7.038, 2.917, 5.888], [5.959, 2.413, 12.27], [1.665, 5.462, 6.993], [4.97, 4.258, 10.74], [0.388, 6.054, 23.875], [1.421, 6.97, 15.315], [2.562, 4.357, 19.758], [8.028, 7.795, 21.866], [5.308, 0.799, 22.062], [1.416, 2.626, 19.974], [8.072, 2.543, 23.821], [3.948, 9.551, 20.26], [0.383, 2.554, 23.88], [5.137, 9.632, 18.597], [2.538, 7.745, 19.783], [10.334, 6.073, 18.315], [5.351, 5.942, 17.902], [0.381, 9.556, 23.882], [6.78, 4.294, 23.448], [7.732, 7.756, 19.719], [9.193, 9.55, 20.214], [4.683, 8.338, 15.883], [6.585, 6.017, 19.689], [3.677, 6.109, 16.657], [8.028, 4.292, 21.863], [8.072, 9.54, 23.827], [5.307, 4.299, 22.058], [1.53, 7.805, 23.453], [0.058, 0.802, 22.064], [2.465, 0.835, 19.775], [2.778, 7.81, 21.866], [3.81, 0.74, 18.298], [6.341, 0.827, 18.148], [8.028, 0.791, 21.868], [5.307, 7.802, 22.06], [9.175, 2.436, 20.088], [5.059, 2.469, 18.361], [0.056, 7.804, 22.066], [4.192, 2.55, 22.347], [6.779, 7.795, 23.451], [4.451, 2.656, 16.401], [8.68, 7.852, 15.169], [1.528, 0.804, 23.456], [8.077, 6.039, 23.821], [9.443, 2.549, 22.35], [6.64, 9.54, 19.997], [5.631, 2.548, 23.875], [2.824, 9.556, 23.826], [3.961, 4.296, 18.332], [3.91, 2.518, 20.172], [7.67, 4.301, 19.782], [10.433, 9.498, 18.6], [10.454, 2.621, 18.481], [9.847, 5.654, 16.214], [1.194, 7.842, 17.883], [7.708, 0.801, 19.754], [2.779, 4.302, 21.862], [2.829, 6.054, 23.816], [2.826, 2.557, 23.824], [9.445, 6.048, 22.349], [9.16, 7.801, 18.257], [6.486, 4.145, 17.899], [3.848, 6.137, 20.17], [9.441, 9.551, 22.353], [6.777, 0.794, 23.453], [0.933, 0.811, 18.25], [5.635, 6.048, 23.872], [4.196, 6.051, 22.344], [9.135, 6.095, 20.18], [0.057, 4.299, 22.064], [1.314, 6.053, 19.753], [1.389, 9.49, 19.987], [1.533, 4.302, 23.451], [4.191, 9.552, 22.351], [5.63, 9.547, 23.879], [2.778, 0.808, 21.869], [2.208, 9.607, 15.793], [8.088, 4.272, 16.266], [0.25, 7.652, 13.005], [6.603, 6.152, 16.207], [8.306, 0.873, 16.198], [2.888, 4.13, 16.177], [1.216, 4.204, 17.942], [1.728, 2.673, 14.294], [1.0, 10.128, 12.59], [4.912, 0.133, 14.025], [6.274, 7.922, 18.047], [6.62, 2.567, 19.933], [7.24, 2.251, 15.396], [5.262, 2.197, 14.289], [10.016, 6.804, 14.564], [2.716, 7.928, 16.35], [1.208, 0.508, 14.434], [7.155, 9.815, 16.147], [3.732, 4.184, 14.124], [3.413, 2.482, 12.199], [9.08, 4.403, 18.337], [6.541, 8.071, 15.667], [9.642, 0.282, 15.134], [3.639, 8.219, 18.167]]}, "structure_after_r2SCAN": {"cell_angstrom": [10.5, 10.5, 29.0], "elements": "O O Si O O Si O O O O Si Si O Si O O Si Si Si O Si O O O Si Si O O O O Si Si O O O O Si O O O O O Si O Si Si O Si O O O O Si O O O O O O O O Si O Si Si Si O O Si O O O O O Hf O O O O O O Hf Hf Hf Hf O Hf Hf O O O O O O O Hf O Hf O O O O O O Hf O Hf Hf O O Hf O Hf O O O O O Hf Hf Hf O O Hf O O O Hf O O O Hf Hf O O Hf O O O O Hf Hf O O O Y O O Ta Y O O O O O O O Y Ta Ta Y O O O O Ta O O", "tags": "100111001101111001110010100101000110100000010100001100010110011111110101211221212111122111112222212112211222112221221111111122221112212212112222111111111111111111111111", "positions_angstrom": [[10.032, 5.367, 10.952], [4.109, 6.675, 7.247], [1.584, 4.051, 7.771], [9.022, 9.357, 12.043], [7.296, 5.619, 11.078], [0.834, 4.355, 10.793], [2.352, 7.379, 5.494], [8.678, 5.124, 7.388], [4.452, 1.724, 9.897], [8.672, 3.334, 9.443], [1.629, 8.667, 6.215], [8.663, 5.15, 11.847], [8.945, 5.711, 13.391], [1.723, 8.933, 9.39], [9.103, 0.753, 17.678], [1.655, 8.47, 7.841], [7.398, 9.168, 8.304], [4.235, 8.293, 10.64], [7.942, 10.223, 11.229], [9.726, 2.851, 16.293], [3.836, 0.393, 6.072], [2.869, 3.189, 7.303], [5.141, 6.963, 10.623], [0.127, 3.354, 7.606], [2.738, 3.688, 12.973], [7.943, 5.652, 6.024], [7.91, 9.407, 5.204], [0.326, 8.824, 10.195], [6.96, 10.434, 7.384], [4.2, 8.862, 12.157], [5.672, 6.67, 7.667], [6.789, 10.482, 5.763], [5.194, 10.15, 5.522], [2.31, 10.459, 9.51], [6.129, 8.541, 13.82], [5.534, 3.272, 6.429], [0.108, 9.058, 11.804], [0.074, 8.82, 5.727], [6.182, 8.06, 8.363], [6.534, 6.389, 6.336], [7.602, 4.289, 5.151], [2.514, 9.981, 5.82], [3.943, 3.288, 6.073], [6.54, 10.259, 12.01], [9.007, 8.393, 5.93], [5.338, 9.694, 12.949], [3.984, 0.674, 7.678], [2.973, 6.073, 6.242], [8.116, 2.613, 7.054], [3.692, 1.853, 5.319], [0.242, 2.825, 10.935], [1.632, 4.433, 9.387], [9.042, 3.619, 7.902], [3.614, 4.779, 5.419], [7.008, 1.477, 5.118], [4.716, 9.59, 9.758], [8.846, 6.849, 5.377], [1.799, 4.666, 12.073], [8.531, 3.549, 12.065], [8.65, 8.45, 7.528], [5.913, 5.393, 8.635], [3.865, 0.379, 9.24], [8.6, 1.169, 11.001], [9.122, 2.65, 10.85], [4.72, 2.748, 11.111], [5.843, 5.539, 10.281], [7.752, 9.578, 9.781], [2.753, 7.913, 10.136], [7.038, 2.917, 5.888], [5.949, 2.46, 12.053], [1.665, 5.462, 6.993], [4.86, 4.314, 10.669], [0.447, 6.28, 23.506], [1.563, 7.153, 15.059], [2.696, 4.6, 19.382], [8.087, 8.021, 21.497], [5.367, 1.026, 21.692], [1.527, 2.858, 19.628], [8.132, 2.769, 23.451], [4.005, 9.736, 19.816], [0.442, 2.78, 23.511], [5.249, 9.825, 18.086], [2.698, 7.954, 19.456], [10.46, 6.24, 18.022], [5.514, 6.254, 17.466], [0.44, 9.782, 23.512], [6.839, 4.52, 23.079], [7.903, 8.029, 19.349], [9.275, 9.822, 19.814], [5.064, 9.105, 16.11], [6.684, 6.301, 19.267], [4.018, 6.43, 15.944], [8.087, 4.518, 21.493], [8.132, 9.766, 23.457], [5.366, 4.525, 21.689], [1.589, 8.031, 23.083], [0.117, 1.028, 21.695], [2.592, 1.047, 19.391], [2.837, 8.037, 21.496], [3.929, 0.96, 17.92], [6.438, 1.053, 17.773], [8.087, 1.017, 21.499], [5.366, 8.028, 21.691], [9.267, 2.656, 19.742], [5.2, 2.714, 18.008], [0.115, 8.03, 21.696], [4.251, 2.776, 21.978], [6.838, 8.021, 23.082], [4.587, 2.892, 16.071], [8.896, 8.128, 14.906], [1.587, 1.03, 23.086], [8.136, 6.265, 23.452], [9.502, 2.775, 21.98], [6.725, 9.77, 19.59], [5.69, 2.774, 23.506], [2.883, 9.782, 23.456], [4.096, 4.661, 17.902], [4.011, 2.789, 19.763], [7.746, 4.56, 19.398], [10.576, 9.768, 18.245], [10.583, 2.836, 18.17], [10.01, 5.887, 15.957], [1.496, 8.115, 17.555], [7.791, 1.027, 19.349], [2.838, 4.528, 21.493], [2.888, 6.28, 23.447], [2.885, 2.783, 23.454], [9.504, 6.274, 21.98], [9.427, 8.038, 17.933], [6.624, 4.376, 17.504], [3.903, 6.287, 19.928], [9.5, 9.777, 21.983], [6.836, 1.02, 23.083], [1.111, 1.05, 17.895], [5.694, 6.274, 23.503], [4.255, 6.277, 21.974], [9.211, 6.311, 19.824], [0.116, 4.525, 21.695], [1.419, 6.297, 19.427], [1.476, 9.711, 19.634], [1.592, 4.528, 23.081], [4.25, 9.778, 21.981], [5.689, 9.773, 23.509], [2.838, 1.034, 21.499], [2.487, 9.706, 15.424], [8.242, 4.535, 15.854], [0.322, 7.696, 12.689], [6.83, 6.469, 15.884], [8.82, 1.226, 15.7], [3.06, 4.409, 15.802], [1.365, 4.46, 17.62], [1.932, 2.958, 14.203], [1.093, 10.19, 12.332], [4.603, 0.386, 13.749], [6.703, 8.234, 17.648], [6.718, 2.81, 19.56], [7.568, 2.507, 14.945], [5.496, 2.358, 14.107], [10.162, 6.992, 14.327], [2.878, 8.062, 16.112], [1.9, 0.678, 13.942], [7.615, 10.201, 15.687], [4.0, 4.328, 13.758], [3.317, 2.52, 11.994], [9.212, 4.608, 18.014], [6.854, 8.462, 15.545], [10.245, 0.616, 14.786], [4.018, 7.958, 17.939]]}, "run_times": ["melt and quench of 2 cells with the learned potential PET-MAD, 64 runs (168 atoms): 2,266 to 6,217 s each on 4 vCPUs (AMD EPYC, Intel Xeon).", "r²SCAN relaxation, 128 runs (168 atoms): 132 to 744 s each on 16 vCPUs (AMD EPYC, Intel Xeon).", "HSE06 single point, 4 runs (168 atoms): 416 to 631 s each on 16 vCPUs (AMD EPYC)."]}